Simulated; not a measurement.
{"formula": "SrFe(AsO4)2", "space_group": "C2/m", "property": "band gap", "method": {"name": "HSE06, without phonons or spin–orbit coupling", "program": "dft", "known_error": "In our tests on 44 magnetic insulators of 3d metals, HSE06 missed the measured gap, mostly an edge of absorption, by 0.7 eV on average, and was usually too wide."}, "notes": ["Whether the gap is direct is judged in the zone of the magnetic cell, which is twice as large as the crystal's primitive cell and folds its bands.", "HSE06 can hold up moments and open a false gap in a compound that is really a metal, as many with one d electron or a mixed valence are.", "The remaining notes are on the crystal's structure and ground state.", "r²SCAN+U can choose the wrong magnetic order, or give one to a crystal that really has none."], "structure": {"cell": {"a": 7.859, "b": 5.463, "c": 7.475, "beta": 95.24}, "sites": [["Sr", "2a", 0, 0, 0], ["Fe", "2c", 0, 0, 0.5], ["As", "4i", 0.3756, 0, 0.7147], ["O", "4i", 0.2323, 0, 0.5273], ["O", "4i", 0.3059, 0, 0.917], ["O", "8j", 0.0031, 0.2452, 0.3021]], "relaxed_in": "r²SCAN+U (U = 2.5 eV on Fe)", "starting_structure": "a guess, made by putting other elements into a structure that a learned potential had relaxed, and scaling its cell"}, "values": {"band_gap_eV": 1.65, "gap_type": "indirect, but nearly direct", "least_direct_gap_eV": 1.68, "sizes_of_the_largest_moments_within_atomic_spheres_μB": {"Fe": 3.34}}, "ground_state": {"method": "r²SCAN+U", "program": "dft", "energy_above_hull_meV_per_atom": 92, "band_gap_eV": 0.57, "magnetic_order": "antiferromagnetic"}, "run_times": {"this_property": ["HSE06 single point with band energies (24 atoms, 45 k-points, bands at 10 k-points, spin-polarised): 2.2 min on 16 vCPUs (AMD EPYC)."]}}